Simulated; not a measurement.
{"formula": "Mo3Si", "space_group": "Pm-3n", "property": "the elastic constants, and the bulk, shear and Young's moduli", "method": {"name": "small strains, starting from the crystal as relaxed in revPBE", "program": "our DFT code", "run_in": "revPBE", "as_run": ["Our DFT code strained the relaxed crystal, in revPBE."], "in_general": "The cell is strained slightly along each independent direction, its atoms are relaxed, and the elastic constants are read from the stresses, in the ground state's own method and magnetic order. The moduli are Hill's means for a dense polycrystal at 0 K. They say how a perfect crystal gives at first, and nothing of when it yields or breaks. Our DFT code, VASP or ABINIT gives the forces and stresses, and our own scripts fit the constants to them. Outside our DFT code they also relax the atoms, and they correct VASP's stress for its cutoff."}, "notes": ["Our DFT code strained the relaxed crystal, in revPBE."], "structure": {"cell": {"a": 4.922}, "sites": [["Mo", "6c", 0.25, 0, 0.5], ["Si", "2a", 0, 0, 0]], "relaxed_in": "revPBE", "starting_structure": "a measured one from the Crystallography Open Database"}, "values": {"bulk_modulus_in_GPa": 243, "shear_modulus_in_GPa": 127, "Young's_modulus_in_GPa": 323}, "notes_on_the_results": {"notes": ["Elastic constants in GPa (atoms relaxed under strains of about 2%): C₁₁ = 454, C₁₂ = 137, C₄₄ = 109.", "A polycrystal, by Hill's mean: bulk modulus 243 GPa, shear modulus 127 GPa, Young's modulus 323 GPa, Poisson's ratio 0.28."]}, "run_times": {"this_calculation": ["Our DFT code, revPBE relaxation in a fixed cell for the elastic constants, 2 runs (8 atoms, 14×14×14 k-mesh, 4 steps): 41 to 64 s each on 16 vCPUs (Intel Xeon)."]}}